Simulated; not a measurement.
{"formula": "KGaP4O12", "space_group": "C2/m", "property": "lattice thermal conductivity", "of": {"temperature_K": 600}, "method": {"name": "the phonons' Boltzmann equation with three-phonon, four-phonon and isotope scattering, and wave-like tunnelling between branches, on forces from r²SCAN", "program": "The DFT code, phono3py 4.13 and FourPhonon 1.3, with our own scripts for the force constants", "known_error": "In our tests near 300 K, some in PBEsol, crystals that were too anharmonic for this method or had imaginary modes came out at 0.3 to 4 times the measured value."}, "notes": ["An element's sites are numbered in the order in which the structure lists them.", "Wavevectors q are in the reciprocal axes of the conventional cell.", "The remaining notes are on the crystal's structure and ground state.", "The gap in r²SCAN is typically 20 to 30% too narrow, by our tests."], "caution": "Some of these results are doubtful; see the notes after them.", "structure": {"cell": {"a": 16.828, "b": 12.285, "c": 5.134, "beta": 101.08}, "sites": [["K", "4i", 0.0912, 0, 0.7429], ["Ga", "4e", 0.25, 0.25, 0], ["P", "8j", 0.0773, 0.2223, 0.1641], ["P", "8j", 0.1897, 0.3799, 0.4689], ["O", "4g", 0, 0.2851, 0], ["O", "4i", 0.3414, 0, 0.6086], ["O", "8j", 0.0539, 0.1229, 0.2881], ["O", "8j", 0.1081, 0.3149, 0.3821], ["O", "8j", 0.1381, 0.2124, 0.9841], ["O", "8j", 0.2164, 0.3743, 0.7628], ["O", "8j", 0.249, 0.152, 0.694]], "relaxed_in": "r²SCAN", "starting_structure": "a measured one from the Crystallography Open Database"}, "values": {"conductivity_W_per_m_K": null}, "ground_state": {"method": "r²SCAN", "program": "dft", "energy_above_hull_meV_per_atom": 0, "magnetic_order": "none"}, "notes_on_the_results": {"notes": ["The conductivity isn't settled, since the calculation gives its phonons a mean width of 9.6% of their frequencies, which is too wide for the method, whose limit is 8%. That width may be the method's error, since the crystal has stiff bonds, with phonons up to 1344 cm⁻¹, and where such bonds swing, as in a molecular ion, this method can overstate four-phonon scattering. Without four-phonon scattering, whose calculated rates are unsure once they are so high, the mean width would be 4.1%. The fitted force constants give no imaginary phonon.", "The solution itself came to 1.04 W/(m K), as a mean over directions. That and the figures below may be far off, and count as no values. In our tests, crystals that were too anharmonic mostly came out at 0.4 to 0.9 times their measured conductivities, but CuI at 4 times. The force constants were fitted to the forces in 70 randomly displaced supercells, with Born charges found by perturbation theory with r²SCAN.", "By direction, the solution came to 1.19 W/(m K) along a, 0.89 along b and 0.98 along c, and its principal values are 0.89, 0.93 and 1.30. The lowest lies along b.", "The heat capacity is 2.43 MJ/(m³ K). In displacements as large as classical thermal motion's, the cubic forces are 18% of the harmonic ones. The strongest bonds set that figure, which says little of a loosely held atom. Over all the modes, most of which carry little heat, the phonons' widths are on average 9.6% of their frequencies, and would be 4.1% without four-phonon scattering. Four-phonon collisions make 45% of the scattering of those that carry the heat.", "Half of the heat is carried by phonons below 129 cm⁻¹, and nine tenths below 942, in a spectrum that reaches 1344 and whose widest gap runs from 622 to 714. Half is carried by free paths of over 0.69 nm, in modes that hold 4.7% of the heat capacity. Half is carried by phonons that are faster than 1.9 km/s, and half by those that live longer than 0.40 ps. These medians follow whichever modes still carry the heat, so more scattering can raise them.", "By frequency, in steps of 200 cm⁻¹ from zero, the shares of the heat are 60, 16, 11, 1, 3 and 5%, with 4% above 1200. By branch, counted from the lowest at each wavevector, the first 6 carry 9, 17, 4, 6, 3 and 2%, and the other 102 together 59%.", "These are the 8 modes with the largest shares of the heat on this mesh of 126 wavevectors, each with its number of equivalent wavevectors, its frequency, speed and lifetime, and their joint share: branch 2 at q = (0, 0, 1/7), ×2, 33 cm⁻¹, 4.0 km/s, 3.9 ps, 5.1%; branch 2 at q = (1/3, 0, 0), ×2, 22 cm⁻¹, 3.1 km/s, 6.0 ps, 3.1%; branch 2 at q = (1/3, 0, −1/7), ×2, 31 cm⁻¹, 3.6 km/s, 2.4 ps, 2.4%; branch 1 at q = (0, 1/3, 0), ×2, 17 cm⁻¹, 2.2 km/s, 3.2 ps, 1.3%; branch 3 at q = (1/3, 0, 0), ×2, 43 cm⁻¹, 5.0 km/s, 0.98 ps, 1.3%; branch 1 at q = (1/3, 0, 0), ×2, 11 cm⁻¹, 2.1 km/s, 4.0 ps, 0.9%; branch 2 at q = (1/3, 0, 1/7), ×2, 44 cm⁻¹, 2.8 km/s, 2.0 ps, 0.9%; branch 1 at q = (1/3, 1/3, 0), ×4, 31 cm⁻¹, 2.3 km/s, 1.4 ps, 0.9%. The modes nearest Γ also stand for the longer waves that the mesh misses, so their shares, and those of the lowest frequencies, depend on the mesh. The four-phonon rates are sampled at random, so the lifetime and share of a mode that is scattered mostly that way can be far off.", "It would be 45% higher without four-phonon scattering, the same with one isotope of each element, and the same by relaxation times. Tunnelling between modes gives 69% of it, or 0.72 W/(m K), which is left out of the shares of the heat above. Our own correction for the longest sound waves, which phono3py's mesh samples poorly, gives 3% of the conductivity. In grains of 100 nm, whose walls scatter every phonon, it is 1.03 W/(m K), or 99% as much. That includes 0.72 W/(m K) of tunnelling, which was calculated again with the walls' scattering added to the modes' widths. Of the heat in those grains, tunnelling aside, half is carried below 137 cm⁻¹ and nine tenths below 943, and the lowest three branches carry 29%. With tunnelling, the conductivity within such a grain is 1.18 W/(m K) along a, 0.89 along b and 0.98 along c. Tunnelling isn't calculated again for the mean values without four-phonon scattering and with one isotope of each element, but is held at 0.72 W/(m K).", "By the fitted force constants, the lowest optical mode at Γ is 45 cm⁻¹, with 89% of its kinetic energy on O (25% on O3 and 20% on O5); and the lowest mode of the waves that double the cell, at the zone-boundary point q = (1, 0, 0), is 21 cm⁻¹, with 58% of its kinetic energy on O (21% on O4 and 13% on O3), 27% on P (16% on P1 and 11% on P2) and 15% on Ga. Under 40 cm⁻¹ the fit can be off by tens of cm⁻¹, and can hide a weak instability. A mode can be low because its atoms are heavy, so these shares needn't show which atom is held most loosely.", "At 600 K its phonons are strongly damped. Heat then also shifts their frequencies, which is left out, and can change the value by a third or more. The widths and the four-phonon share may be too high, and the conductivity too low, since the crystal has stiff bonds, with phonons up to 1344 cm⁻¹, and where such bonds swing, as in a molecular ion, this method can overstate four-phonon scattering.", "In its harmonic spectrum, by frozen waves, a mode at Γ or on the zone's boundary is too soft, beside the calculation's noise, to be sure of its frequency or that it's real."]}, "run_times": {"this_property": ["Drawing of randomly displaced supercells: 4 s on 4 vCPUs (AMD EPYC).", "r²SCAN single point, 74 runs: from 8 s (108 atoms, 2 k-points) to 40 s (180 atoms, 4 k-points) on 16 vCPUs, summing to 24 min.", "r²SCAN DFPT permittivity and Born charges with their ground state (36 atoms, 24 k-points, further k-points of its own for the field's response): 38 s on 16 vCPUs (AMD EPYC).", "phono3py and FourPhonon, phonon Boltzmann transport with three-phonon scattering and randomly sampled four-phonon processes, after a fit of force constants to given forces (36 atoms, 126 three-phonon q-points): 12 min on 16 vCPUs (Intel Xeon).", "Together these used 9.6 vCPU-hours."]}}